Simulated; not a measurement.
{"formula": "BiAsSe3", "space_group": "P2_1/m", "property": "spin–orbit splittings at the band edges", "method": {"name": "r²SCAN with spin–orbit coupling", "program": "dft", "known_error": "In our tests on 11 semiconductors with no atom heavier than tellurium, r²SCAN's split-off energies were typically 5% under the measured ones (in Carrier and Wei, arXiv:cond-mat/0403409), while its gaps are usually too narrow, and its spin splittings have had only one test against measurement (Sakano et al., arXiv:1205.3005)."}, "notes": ["The bands, and so the gap, were made self-consistent with spin–orbit coupling, with no atom moved.", "The crystal has an inversion, which with time reversal keeps every level twofold, so no band's spins are split.", "Coordinates of k are in the reciprocal axes of the conventional cell.", "The remaining notes are on the crystal's structure and ground state.", "Without spin–orbit coupling, the gap in r²SCAN+rVV10 of a compound of Pb, Bi or Po can be far wider than the real one, as it is in PbTe and Bi₂Te₃.", "With spin–orbit coupling a gap in r²SCAN+rVV10 is usually too narrow, so it needn't be nearer the real one than the gap without."], "values": {"r²SCAN_gap_without_the_coupling_eV": 0.6, "r²SCAN_gap_with_the_coupling_eV": 0.44, "valence_top_at": "near k = (0.49, 0.18, 0)", "conduction_bottom_at": "zone-boundary point k = (0.5, 0, −0.5)", "valence_spin_splitting_meV": 0, "valence_spin_splitting_coefficient_α_eV_Å": 0, "conduction_spin_splitting_meV": 0, "conduction_spin_splitting_coefficient_α_eV_Å": 0}, "structure": {"cell": {"a": 7.271, "b": 4.131, "c": 10.79, "beta": 108.06}, "sites": [["Bi", "2e", 0.2299, 0.25, 0.4986], ["As", "2e", 0.6315, 0.25, 0.14], ["Se", "2e", 0.0034, 0.25, 0.666], ["Se", "2e", 0.3005, 0.25, 0.0021], ["Se", "2e", 0.5091, 0.25, 0.3353]], "relaxed_in": "r²SCAN+rVV10", "starting_structure": "a calculated one from the Alexandria database"}, "ground_state": {"method": "r²SCAN+rVV10", "program": "dft", "energy_above_hull_meV_per_atom": 133, "magnetic_order": "none"}, "notes_on_the_results": {"notes": ["Without the coupling, neither edge is a threefold level that lies clear of the other bands, so no split-off energy is given."]}, "run_times": {"this_property": ["r²SCAN single point, 2 runs (10 atoms): 9 s (36 k-points) and 18 s (120 k-points) on 4 vCPUs (AMD EPYC).", "r²SCAN single point with band energies, 2 runs (10 atoms, 80 k-points): 14 s (bands at 54 k-points) and 16 s (bands at 149 k-points) on 16 vCPUs (AMD EPYC).", "r²SCAN single point with band energies (10 atoms, 80 k-points, bands at 15 k-points): 17 s on 4 vCPUs (AMD EPYC).", "r²SCAN+SOC single point with band energies (10 atoms, 48 k-points, with a search for the band edges over many further k-points): 19 s on 16 vCPUs (AMD EPYC).", "Together these used 16 vCPU-minutes."]}}